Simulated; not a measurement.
{"property": "core-level binding energies and their shifts (XPS)", "surface": "hydroxylated anatase TiO₂(001), with 4.7 terminal OH per nm²", "species": "ZrCp(NMe2)3 ((cyclopentadienyl)tris(dimethylamido)zirconium), after a reaction on the surface. It has become C11H24N3Zr (with H from the slab, bonded to the surface's O). Within the slab 1 O–H bond opened.", "structure_from": "r²SCAN+rVV10 in our DFT code relaxed it, after a search with a learned potential. That search was for the whole adsorbate and met this product on the way, so other products may lie lower, and the barrier to it wasn't calculated. In that functional it lies at -2.19 eV from the clean slab and the free adsorbate.", "series": ["Core levels of the products of the adsorption of compounds of Zr on hydroxylated anatase TiO₂(001), with 4.7 terminal OH per nm², changing the ligands", "Core levels of the products of the adsorption of ZrCp(NMe2)3 on hydroxylated crystalline oxides, changing the oxide"], "slab": "The slab was cut from the bulk crystal, with 4 trilayers, of which the lowest 2 are held. Split water has opened every third row of its Ti–O–Ti bridges, at places that were sought with the learned potential PET-MAD and ranked in r²SCAN+rVV10. Its back has the same ending, which is held too. Here its cell has 35 H, 78 O, 36 Ti, Zr, 11 C and 3 N in all, on 1.28 nm², which makes 0.78 of the added species per nm². The spacing of the opened rows is this cell's, and the slab leaves out the real clean face's reconstruction. One OH in six gives no hydrogen bond.", "definition": "A binding energy is the energy that takes one electron out of that atom's core shell, with the other electrons relaxed and the nuclei held, as in the main line of an X-ray photoelectron spectrum (XPS). It counts from the clean face's vacuum level, with the substrate's own lines held where they are on the clean face, as spectra are aligned in practice. A measured spectrum counts from the sample's Fermi level, and so lies several eV lower, so it's the distances between the lines here, the substrate's included, that compare with one. A shift is this line less the other, so that a positive one is a higher binding energy. Its initial-state part is the change in the depth of the shell's Kohn–Sham level without a hole, and its final-state part is the rest, which is negative where the hole is better screened. Satellites, multiplets and vibrations are left out.", "method": "Plane-wave PAW DFT in VASP 6.6.1, in r²SCAN, HSE06 and PBEsol, all on that one structure, with a cutoff of 450 eV, real-space projectors, Gaussian smearing of 0.05 eV, a shifted 2×2 mesh, and the Coulomb kernel cut off across the vacuum. The PAW files are H, O, Ti_sv, Zr_sv, C and N_GW. Each energy is the difference of two self-consistent total energies, with and without the hole (ΔSCF). The hole is spherical and has no spin, and the rest of the core is frozen. The runs have no spin. The electron leaves the slab. Our own classical correction turns the thin slab, with a hole in every cell, into a thick solid with one hole. It treats the hole as a charge in a layered dielectric (after Komsa and Pasquarello, Phys. Rev. Lett. 110, 095505, 2013), whose permittivity is the slab's own answer to a field in r²SCAN. With a hole the bands' fillings are held, with few or no empty bands, so VASP's warnings of too few bands and of their order are expected. The energy is minimised until a step gains under 3 meV, or for at most 16 steps (twice, if those still gain over 30), in PBEsol from the ground state's orbitals, and then in each other functional from the last one's. That aims at the state which grows out of the ground state, though where the hole pulls an empty level down, electrons can drift into it. HSE06 took one point of that mesh, plus r²SCAN's change from there to the whole mesh. Charges are Bader's, from critic2, and count the hole's own. They're only a rough guide to a shift, since a hole makes its atom's basin swell, and the border between two atoms of one element moves easily. So a species' gain of Bader electrons overstates what the hole draws from the slab, most of all where its atom is bonded to the surface. A bond here is a distance within about 0.4 Å of the sum of two covalent radii.", "scale": "The calculation gives only differences, so each functional is made to match one measured line of each element, which no shift depends on: Zr 3d5/2 at 178.8 eV from the Fermi level in zirconium (as given by the X-Ray Data Booklet), with HSE06 made to match r²SCAN on ZrCl4 gas instead; N 1s at 405.52 eV in NH3 gas (as given by Jana and Herbert, 2023); C 1s at 290.84 eV in CH4 gas (as given by Wang and Chong, 2025); O 1s at 539.9 eV in H2O gas (as given by Ozaki et al., 2016); Ti 2p3/2 at 453.8 eV from the Fermi level in titanium (as given by the X-Ray Data Booklet), with HSE06 made to match r²SCAN on TiCl4 gas instead. ", "known_errors": "Our lab check was on OH, water and small molecules on oxides, half of them on TiO₂. r²SCAN missed 14 measured shifts between two lines of one element in one sample by 0.30 eV on average, or 11% of their mean size (HSE06 by 0.31 eV and PBEsol by 0.29 eV), and by 1.1 at most, and had the right sign in 14 of the 14 of 0.2 eV or more. It missed 4 distances between lines of unlike elements by 0.34 eV on average, or 0.16% (HSE06 by 0.26 eV and PBEsol by 0.53 eV), and by 0.5 at most. That met our own marks. It had no case like this one, with such a species on this sort of substrate, so these values' errors may be larger. A transition metal's own line in a compound is less sure: r²SCAN missed 6 measured shifts of Ti, Cr, Fe and Co between gases by 0.45 eV on average, or 18% (HSE06 by 0.30 eV). The scale of Zr and Ti is set in a metallic crystal, and carries over to other materials less well. On such scales r²SCAN's binding energies of gases were off from measurements by -0.1 to +0.1 eV for Sn, -1.2 to -0.3 eV for Ti, -1.1 to -0.3 eV for Cr, +0.3 to +0.4 eV for Fe and +0.2 to +0.9 eV for Co (at most 0.3%), and no other element was tested. A distance between such a line and another element's has that error too, and shifts between like compounds should be surer. On the molecules by which we chose the PAW files, r²SCAN's shifts differed on average from those of all-electron PySCF, whose whole core relaxes, by 0.05 eV for Zr (2%; 4 molecules; 0.05 eV in the final-state part alone), 0.04 eV for N (1%; 8 molecules; 0.02 eV in the final-state part alone), 0.05 eV for C (1%; 10 molecules; 0.03 eV in the final-state part alone), 0.03 eV for O (2%; 8 molecules; 0.05 eV in the final-state part alone) and 0.09 eV for Ti (3%; 3 molecules; 0.10 eV in the final-state part alone). In tests on a few insulators and semiconductors, a line moved by 0.03 eV on average and 0.16 at most with the holes twice as far apart, at the same coverage (21 holes, in PBEsol); by 0.03 eV on average and 0.10 at most with a thicker slab (9 holes, in PBEsol); by 0.01 eV on average and 0.08 at most with a finer k-mesh (15 holes, in PBEsol); by 0.03 eV on average and 0.13 at most with a cutoff of 600 eV and exact projectors (9 holes, in r²SCAN). Between our thin slabs of one compound, the distance of the substrate's own lines from each other varies by up to about 0.4 eV (0.7 in SrTiO₃). No shift of a surface species from a free molecule was checked against measurements, and such a one also has the error of the face's vacuum level. The lines are for this coverage, and include the field of the species in the other cells. In three PBEsol tests outside metals, a quarter of the coverage moved a line by 0.14 to 0.37 eV, or 14 to 27% of the species' change to the vacuum level. A line also depends on its structure: bonds 0.02 Å shorter moved one molecule's Hf 4f by 0.22 eV.", "substrate": {"about": "Its own lines are of a hole on one atom near the clean slab's middle, which is only 5 Å under its outermost atoms, moved by their initial-state shifts to the mean of that element's atoms there.", "binding_energy_eV": {"Ti 2p3/2": {"r²SCAN": 463.5, "HSE06": 463.84, "PBEsol": 463.03}, "O 1s": {"r²SCAN": 535.65, "HSE06": 535.76, "PBEsol": 535.69}}, "standard_deviation_of_those_atoms'_levels_in_r²SCAN_eV": {"Ti": 0.06, "O": 0.12}, "electronic_permittivity_in_the_slab's_middle_in_r²SCAN": 5.6, "change_of_the_vacuum_level_from_the_clean_face's_in_r²SCAN_eV": -0.66}, "lines": [{"line": "Zr 3d5/2", "atom": "Zr1", "which_is": "Zr in C11H24N3Zr, bonded to 3 N and 5 C, and to O of the surface", "atoms_like_it_with_itself": 1, "bond_lengths_ang": {"N": [2.02, 2.11, 2.5], "C": [2.52, 2.53, 2.53, 2.53, 2.54], "surface O": [2.33]}, "height_over_the_clean_face's_outermost_heavy_atom_ang": 2.5, "binding_energy_eV": {"r²SCAN": 185.93, "HSE06": 185.87, "PBEsol": 185.62}, "shifts": [{"from": "free ZrCp(NMe2)3's Zr bonded to 3 N and 5 C", "eV": {"r²SCAN": 0.47, "HSE06": 0.47, "PBEsol": 0.43}, "initial-state_part_in_r²SCAN_eV": 1.36, "final-state_part_in_r²SCAN_eV": -0.89}], "in_r²SCAN": {"bader_charge_without_and_with_the_hole_e": [2.31, 2.2], "species'_gain_of_bader_electrons_with_the_hole": 0.13, "correction_for_the_hole's_images_already_included_eV": 3.13}}, {"line": "N 1s", "atom": "N2", "which_is": "N in C11H24N3Zr, bonded to H, 2 C and Zr", "atoms_like_it_with_itself": 1, "bond_lengths_ang": {"H": [1.02], "C": [1.48, 1.48], "Zr": [2.5]}, "height_over_the_clean_face's_outermost_heavy_atom_ang": 1.7, "binding_energy_eV": {"r²SCAN": 405.09, "HSE06": 405.17, "PBEsol": 405.1}, "shifts": [{"from": "free ZrCp(NMe2)3's N bonded to 2 C and Zr (the mean of 3 such atoms, at 402.79 eV in r²SCAN, which lie from 402.59 to 402.92)", "eV": {"r²SCAN": 2.3, "HSE06": 2.36, "PBEsol": 2.11}, "initial-state_part_in_r²SCAN_eV": 2.63, "final-state_part_in_r²SCAN_eV": -0.33}], "in_r²SCAN": {"bader_charge_without_and_with_the_hole_e": [-1.19, -1.2], "species'_gain_of_bader_electrons_with_the_hole": 0.07, "correction_for_the_hole's_images_already_included_eV": 2.99}}, {"line": "C 1s", "atom": "C3", "which_is": "C in C11H24N3Zr, bonded to 3 H and N", "atoms_like_it_with_itself": 6, "bond_lengths_ang": {"H": [1.09, 1.1, 1.1], "N": [1.44]}, "height_over_the_clean_face's_outermost_heavy_atom_ang": 2.8, "binding_energy_eV": {"r²SCAN": 290.66, "HSE06": 290.67, "PBEsol": 290.64}, "shifts": [{"from": "free ZrCp(NMe2)3's C bonded to 3 H and N", "eV": {"r²SCAN": -0.15, "HSE06": -0.14, "PBEsol": -0.17}, "initial-state_part_in_r²SCAN_eV": 0.75, "final-state_part_in_r²SCAN_eV": -0.9}], "in_r²SCAN": {"bader_charge_without_and_with_the_hole_e": [0.45, -0.73], "species'_gain_of_bader_electrons_with_the_hole": 0.07, "range_of_the_like_atoms'_initial-state_shifts_from_this_one_eV": [-0.31, 0.53], "correction_for_the_hole's_images_already_included_eV": 3.11}}, {"line": "N 1s", "atom": "N4", "which_is": "N in C11H24N3Zr, bonded to 2 C and Zr", "atoms_like_it_with_itself": 1, "bond_lengths_ang": {"C": [1.44, 1.45], "Zr": [2.11]}, "height_over_the_clean_face's_outermost_heavy_atom_ang": 4.2, "binding_energy_eV": {"r²SCAN": 402.43, "HSE06": 402.47, "PBEsol": 402.62}, "shifts": [{"from": "free ZrCp(NMe2)3's N bonded to 2 C and Zr (the mean of 3 such atoms, at 402.79 eV in r²SCAN, which lie from 402.59 to 402.92)", "eV": {"r²SCAN": -0.36, "HSE06": -0.34, "PBEsol": -0.37}, "initial-state_part_in_r²SCAN_eV": 0.49, "final-state_part_in_r²SCAN_eV": -0.85}], "in_r²SCAN": {"bader_charge_without_and_with_the_hole_e": [-1.27, -1.21], "species'_gain_of_bader_electrons_with_the_hole": 0.11, "correction_for_the_hole's_images_already_included_eV": 3.24}}, {"line": "N 1s", "atom": "N5", "which_is": "N in C11H24N3Zr, bonded to 2 C and Zr", "atoms_like_it_with_itself": 1, "bond_lengths_ang": {"C": [1.44, 1.45], "Zr": [2.02]}, "height_over_the_clean_face's_outermost_heavy_atom_ang": 2.5, "binding_energy_eV": {"r²SCAN": 402.85, "HSE06": 402.86, "PBEsol": 403.06}, "shifts": [{"from": "free ZrCp(NMe2)3's N bonded to 2 C and Zr (the mean of 3 such atoms, at 402.79 eV in r²SCAN, which lie from 402.59 to 402.92)", "eV": {"r²SCAN": 0.05, "HSE06": 0.05, "PBEsol": 0.07}, "initial-state_part_in_r²SCAN_eV": 1.1, "final-state_part_in_r²SCAN_eV": -1.05}], "in_r²SCAN": {"bader_charge_without_and_with_the_hole_e": [-1.27, -1.19], "species'_gain_of_bader_electrons_with_the_hole": 0.1, "correction_for_the_hole's_images_already_included_eV": 3.07}}, {"line": "C 1s", "atom": "C6", "which_is": "C in C11H24N3Zr, bonded to H, 2 C and Zr", "atoms_like_it_with_itself": 5, "bond_lengths_ang": {"H": [1.08], "C": [1.41, 1.42], "Zr": [2.52]}, "height_over_the_clean_face's_outermost_heavy_atom_ang": 3.7, "binding_energy_eV": {"r²SCAN": 289.71, "HSE06": 289.82, "PBEsol": 289.76}, "shifts": [{"from": "free ZrCp(NMe2)3's C bonded to H, 2 C and Zr", "eV": {"r²SCAN": -0.12, "HSE06": -0.13, "PBEsol": -0.13}, "initial-state_part_in_r²SCAN_eV": 0.77, "final-state_part_in_r²SCAN_eV": -0.89}], "in_r²SCAN": {"bader_charge_without_and_with_the_hole_e": [-0.1, -1.27], "species'_gain_of_bader_electrons_with_the_hole": 0.08, "range_of_the_like_atoms'_initial-state_shifts_from_this_one_eV": [-0.09, 0.06], "correction_for_the_hole's_images_already_included_eV": 3.15}}, {"line": "O 1s", "atom": "O7", "which_is": "surface O bonded to Ti, and to Zr of the species", "atoms_like_it_with_itself": 1, "bond_lengths_ang": {"Ti": [1.74], "species Zr": [2.33]}, "hydrogen_bonds": ["accepted from O, 1.65 Å from the H"], "height_over_the_clean_face's_outermost_heavy_atom_ang": 0.1, "binding_energy_eV": {"r²SCAN": 535.18, "HSE06": 535.23, "PBEsol": 535.29}, "shifts": [{"from": "the substrate's own line", "eV": {"r²SCAN": -0.47, "HSE06": -0.52, "PBEsol": -0.39}, "initial-state_part_in_r²SCAN_eV": -0.66, "final-state_part_in_r²SCAN_eV": 0.19}], "in_r²SCAN": {"bader_charge_without_and_with_the_hole_e": [-1.14, -0.73], "correction_for_the_hole's_images_already_included_eV": 2.81}}], "agreement_of_the_functionals": {"shifts_whose_sign_they_agree_on": 6, "shifts_whose_sign_they_disagree_on": 0, "other_shifts_within_0.1_eV_of_zero_in_one_or_more": 1, "their_mean_span": "0.07 eV, or 13% of the shifts' mean size"}, "clean_face's_top_atoms'_binding_energies_in_r²SCAN_eV": ["O bonded to H and Ti, 0.1 Å deep: 536.17", "O bonded to H and Ti, 0.1 Å deep: 536.97", "O bonded to 2 Ti, 0.9 Å deep: 535.73", "O bonded to 3 Ti, 1.9 Å deep: 535.79", "O bonded to 3 Ti, 3.5 Å deep: 535.63"], "structure": {"about": "In Å, with z along the outward normal. The atoms with lines are numbered, and the rest of the species and the slab's nearest atoms follow.", "cell_ang": [[11.325, 0.0, 0.0], [0.0, 11.325, 0.0], [0.0, 0.0, 28.0]], "atoms": ["Zr1 0.00 0.00 0.00", "N2 -1.61 -1.73 -0.80", "C3 0.74 3.21 0.30", "N4 -1.17 -0.11 1.75", "N5 -0.03 2.02 0.02", "C6 2.19 0.31 1.21", "O7 -0.02 0.21 -2.32", "H -1.59 -1.51 -1.79", "C 1.68 -1.81 0.52", "C 1.69 -0.94 1.63", "C 2.52 0.20 -0.17", "C 2.21 -1.10 -0.59", "H 1.36 -2.84 0.52", "H 1.35 -1.18 2.63", "H 2.29 1.18 1.83", "H 2.92 0.99 -0.78", "H 2.34 -1.51 -1.59", "C -1.42 0.99 2.66", "C -1.36 -1.35 2.47", "H -2.46 0.97 3.03", "H -0.78 0.93 3.56", "H -1.24 1.95 2.19", "H -2.41 -1.48 2.80", "H -0.75 -1.39 3.39", "H -1.09 -2.22 1.87", "C -3.00 -1.52 -0.34", "C -1.28 -3.17 -0.72", "H -3.28 -0.48 -0.48", "H -3.69 -2.15 -0.91", "H -3.08 -1.77 0.71", "H -1.98 -3.77 -1.32", "H -0.27 -3.34 -1.08", "H -1.35 -3.51 0.32", "C -1.39 2.33 -0.40", "H 0.35 3.73 1.18", "H 0.70 3.91 -0.55", "H 1.78 2.95 0.48", "H -1.98 2.81 0.38", "H -1.41 2.96 -1.30", "H -1.94 1.41 -0.67", "H 0.25 1.82 -2.56", "Ti 0.13 -0.60 -3.86", "H 4.05 1.47 -2.67", "O -3.55 -2.32 -3.36", "O 3.86 -2.30 -3.35", "O 4.35 0.51 -2.72", "O 0.51 2.74 -2.84", "O 0.13 -2.35 -3.37", "O -3.61 3.02 -2.51", "O -4.06 0.50 -2.71", "H 2.50 2.81 -2.57", "H -3.70 2.03 -2.52", "O 3.47 2.91 -2.68", "O -1.78 -0.37 -4.41", "H -5.03 0.52 -2.54", "O 2.03 -0.33 -4.38", "Ti 3.93 -0.63 -4.04", "Ti 0.14 -4.00 -4.16", "Ti -3.65 -0.66 -4.08", "O -3.65 -5.59 -3.38", "O -1.75 -3.97 -4.54", "O 0.11 -5.63 -3.34", "O -1.73 3.81 -4.43", "Ti -3.63 -3.96 -4.18"]}, "run_times": ["the ground state of a slab in VASP, in PBEsol and then r²SCAN, with its answer to a field (164 atoms): 1,537 s on 16 vCPUs (Intel Xeon).", "the ground state of a slab in VASP, in PBEsol and then r²SCAN and then HSE06 (164 atoms): 6,618 s on 16 vCPUs (AMD EPYC).", "a core hole of a slab in VASP, in PBEsol and then r²SCAN, 7 runs (164 atoms): 710 to 1,589 s each on 16 vCPUs (AMD EPYC, Intel Xeon).", "a core hole of a slab in VASP, in PBEsol and then r²SCAN and then HSE06, 7 runs (164 atoms): 2,537 to 3,796 s each on 16 vCPUs (AMD EPYC, Intel Xeon)."]}